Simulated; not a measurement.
{"formula": "Cu2GaS3", "space_group": "Imm2", "property": "orbital make-up of the electronic states", "method": {"name": "r²SCAN, with Löwdin's projections of the states", "program": "our DFT code", "known_error": "In our tests on 61 crystals, our DFT code and VASP agreed within 0.05 eV on a centre and 1 point on a share nine times in ten, but another choice of orbitals often changes a share by 10 to 60% of itself, and typically moves a centre by 0.1 eV, or by 0.3 for an early metal's d and 0.7 for a metal's p."}, "notes": ["Our DFT code projects the states on free atoms' orbitals, made orthogonal by Löwdin's method, and our own script averages over energy, so counts and shares are approximate.", "A shell's centre is the mean energy of the middle 80% of its filled states, over all its element's atoms, and its marks are the means around their 10% and 90% points. Its count includes its share of the bonds, so a formally empty shell has one too.", "Energies are from the Fermi level, and states are counted down to −12 eV, or −17 for Ga 4s, Ga 4p and S 3p. A shell may have gaps between its marks, so its centre is a mean and needn't be a level. Weight in a distant band can pull a mark far out, and the centre too.", "Densities of states are of both spins, and are converged to about 5%, except beside narrow peaks and in dips. Those at the Fermi level are averaged over about 0.1 eV, so beside a steep edge they take in its tail.", "The rest of the states lies in shells that aren't named, such as most elements' outer s, or in no orbital, as between the atoms. Most metals' empty p shells aren't projected on, so their neighbours' counts and shares take in part of that weight."], "structure": {"cell": {"a": 3.672, "b": 11.181, "c": 5.316}, "sites": [["Cu", "4d", 0, 0.3306, 0], ["Ga", "2a", 0, 0, 0.0167], ["S", "2b", 0, 0.5, 0.2514], ["S", "4d", 0, 0.1687, 0.2549]], "relaxed_in": "r²SCAN", "starting_structure": "a calculated one from the Alexandria database"}, "values": {"filled_shells": {"Cu 3d": {"electrons_per_atom": 9.6, "centre_eV": -2.19, "lower_mark_eV": -4.0, "upper_mark_eV": -0.8}, "Ga 4s": {"electrons_per_atom": 1.0, "centre_eV": -8.24, "lower_mark_eV": -14.3, "upper_mark_eV": -3.9}, "Ga 4p": {"electrons_per_atom": 1.7, "centre_eV": null, "lower_mark_eV": null, "upper_mark_eV": -1.8}, "S 3p": {"electrons_per_atom": 4.8, "centre_eV": -3.76, "lower_mark_eV": -6.1, "upper_mark_eV": -0.7}}, "states_at_the_fermi_level_per_eV_per_atom": 0.51, "mean_states_per_eV_per_atom_in_ranges_from_the_fermi_level": {"−1.5 to 0 eV": 0.9, "−0.3 to 0 eV": 0.59, "0 to 0.3 eV": 0.37, "0 to 1.5 eV": 0.11}, "shares_at_the_fermi_level_percent": {"S 3p": 50, "Cu 3d": 44, "Ga 4p": 1, "the rest": 4}, "states_at_the_fermi_level_per_eV_per_atom_of_its_element": {"Cu 3d": 0.67, "Ga 4s": 0.01, "Ga 4p": 0.036, "S 3p": 0.51}}, "ground_state": {"method": "r²SCAN", "program": "our DFT code", "energy_above_hull_meV_per_atom": 0, "magnetic_order": "none"}, "notes_on_the_results": {"notes": ["Part of Ga 4p lies far down, among the s bands, which pull its lower mark down to −13.7 eV, and can pull its centre too, which comes out at −6.93 eV, so neither is given as a value.", "Within 1.5 eV of the Fermi level the density of states, per eV and atom and averaged over about 0.1 eV, is highest (1.21) at −1.30 eV. It stays above half of that from −2.43 to −0.18 eV, which reaches beyond those 1.5 eV. Within 1.5 eV of the Fermi level it is lowest (0.000) at +1.45 eV."]}, "run_times": {"this_property": ["Our DFT code, r²SCAN single point with density of states (6 atoms, 10×10×10 k-mesh, 19×19×19 k-mesh for the density of states): 44 s on 16 vCPUs (AMD EPYC)."]}}